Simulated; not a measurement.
{"formula": "Ba2PtF6", "space_group": "Cmce", "property": "band gap", "method": {"name": "HSE06, without phonons or spin–orbit coupling, but for the values that name the coupling", "program": "dft", "known_error": "We have no test on such crystals, and in our tests on nine compounds of Pd, Pt or Ir without moments, none an oxide, fluoride or chloride, HSE06 missed the measured gap by 0.3 eV on average, either way."}, "notes": ["If this gap lies between the filled and the empty d levels of Pt, excitations within that shell can absorb light far below it.", "The change that spin–orbit coupling makes to the gap is from HSE06 made self-consistent with it.", "Coordinates of k are in the reciprocal axes of the conventional cell."], "structure": {"cell": {"a": 16.943, "b": 6.256, "c": 6.25}, "sites": [["Ba", "8d", 0.3393, 0, 0], ["Pt", "4a", 0, 0, 0], ["F", "8e", 0.25, 0.2428, 0.25], ["F", "16g", 0.0852, 0.1538, 0.8458]], "relaxed_in": "r²SCAN", "starting_structure": "a guess, made by putting other elements into another crystal's structure, and relaxing or resizing it with learned potentials"}, "values": {"band_gap_eV": 4.66, "gap_type": "direct", "valence_top_at": "zone-boundary point k = (0.5, 0.5, 0.5)", "conduction_bottom_at": "zone-boundary point k = (0.5, 0.5, 0.5)", "least_direct_gap_eV": 4.66, "band_gap_with_spin_orbit_eV": 4.44, "least_direct_gap_with_spin_orbit_eV": 4.44}, "ground_state": {"method": "r²SCAN", "program": "dft", "energy_above_hull_meV_per_atom": 72, "band_gap_eV": 3.03, "band_gap_with_spin_orbit_eV": 2.74, "magnetic_order": "none"}, "run_times": {"this_property": ["HSE06 single point with band energies, 2 runs (18 atoms): 11 s (15 k-points, bands at 1 k-point) and 16 s (3×3×3 k-mesh, bands at 5 k-points) on 16 vCPUs (AMD EPYC).", "HSE06+SOC single point with band energies (18 atoms, 15 k-points, bands at 1 k-point): 46 s on 32 vCPUs (AMD EPYC).", "Together these used 32 vCPU-minutes."]}}